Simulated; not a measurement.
{"formula": "BaPdPu2S4", "space_group": "Cmcm", "property": "magnetic ground state among collinear orders", "method": {"name": "r²SCAN", "program": "dft", "known_error": "On compounds of Ce, Yb and the actinides in our tests, it told rightly whether a magnet has a net moment or is an antiferromagnet in 29 of 41, and gave moments to 30 of 43 that have no magnetic order."}, "notes": ["The moments are spins alone, and a site's is that within a sphere whose radius is about 0.4 of its atom's shortest bond.", "A label such as S1 counts that element's sites, in the structure's order.", "A partly filled 5f shell has several states in r²SCAN, and a calculation can end in one that is up to 0.1 eV per atom above the lowest, with another gap and another ranking of the magnetic orders.", "The moments on plutonium are the spins alone, without the orbital moment, which opposes the spin and is usually as large or larger. The real moments on plutonium, and their order, may be quite different, or they may vanish. With five 5f electrons plutonium's real moment is about 1 μB at most, and with six it is zero, so a larger spin here doesn't mean a larger real moment.", "r²SCAN puts the filled 5f levels of plutonium too high and the empty ones too low, so the real gap may be much wider than r²SCAN's. Spin–orbit coupling, which is left out, splits the 5f bands of plutonium, and may change the band gap markedly."], "caution": "Some of these results are doubtful; see the notes after them.", "values": {"magnetic_order": "ferromagnetic", "kind_of_order_is_decided_in_this_method": true, "net_moment_μB_per_formula_unit": 10.0, "magnetisation_T": 0.6, "site_moments_μB": {"Pd": -0.1, "Pu": 4.74, "S1": -0.07, "S2": -0.06, "S3": -0.06}, "list_of_orders": [{"order": "parallel spins", "energy_meV_per_magnetic_atom": 0}, {"order": "spins opposed in none of the Pu–Pu pairs at 4.04 Å, none at 4.22 Å, all at 5.11 Å and none at 5.76 Å", "energy_meV_per_magnetic_atom": 8.1}, {"order": "spins opposed in none of the Pu–Pu pairs at 4.04 Å, all at 4.22 Å, none at 5.11 Å and none at 5.76 Å", "energy_meV_per_magnetic_atom": 10.6}, {"order": "spins opposed in all of the Pu–Pu pairs at 4.04 Å, none at 4.22 Å, none at 5.11 Å and all at 5.76 Å", "energy_meV_per_magnetic_atom": 12.6}]}, "structure": {"cell": {"a": 4.103, "b": 13.607, "c": 13.874}, "sites": [["Ba", "4c", 0, 0.1134, 0.25], ["Pd", "4c", 0, 0.8431, 0.25], ["Pu", "8f", 0, 0.3676, 0.0657], ["S", "4a", 0, 0, 0], ["S", "4c", 0, 0.4455, 0.25], ["S", "8f", 0, 0.2672, 0.6098]], "relaxed_in": "r²SCAN", "starting_structure": "a calculated one from the Alexandria database"}, "ground_state": {"method": "r²SCAN", "program": "dft", "energy_above_hull_meV_per_atom": null}, "notes_on_the_results": {"notes": ["By their coarse meshes of k-points, the list's energies can be several meV off.", "The pairs that S bridges at over 140° are Pu–S–Pu at 5.76 Å (180°).", "This is the lowest state found from 17 collinear starts. The list's distances and energies, per Pu, are from rougher runs with fewer k-points, on the structure relaxed from parallel spins. With the two compared states relaxed and with the full k-points, the best other state lies 7.9 meV per Pu higher. The list leaves out further states, from +15.7 up.", "An order of the f orbitals shifts atoms by up to 0.07 Å, which is averaged out in the structure that is given. Before that averaging, half of Pu has 6 S at 2.78 to 2.87 Å and half has 6 S at 2.76 to 2.89 Å.", "The f electrons can settle in several states here, and a plain start needn't reach the lowest. So after a first relaxation and search of the magnetic orders, the DFT code searched for it, on coarse settings and with no symmetry imposed. The r²SCAN structure and order were then found again, starting from that search's orbitals, which may have less symmetry than the structure that is given. A lower state may still exist, as in a larger cell. The starts and orders that this record tells of are the second search's. Each search of the orbitals was also tried with a negligible U, of 10⁻⁶ eV, which can change where it ends. The crystal isn't compared with competing phases, since their orbitals weren't searched in that way. The ground state wasn't run with spin–orbit coupling, since such a run can't be started from chosen orbitals here."]}}